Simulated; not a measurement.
{"formula": "In3CrF6", "space_group": "P4/mnc", "property": "band gap and magnetic moments under pressure", "method": {"name": "r²SCAN+U (U = 1 eV on Cr), from cells of slightly less and more volume with the shape and atoms relaxed, at 0 K", "program": "dft", "known_error": "In our tests of r²SCAN on nine mostly stiff crystals without moments, the gap's dE/d ln V was on average 1.0 eV from the measured one and its dE/dP 7 meV per GPa, though a soft crystal's error per GPa can be many times that, and those tests say nothing of a magnet's slopes."}, "notes": ["The remaining notes are on the crystal's structure and ground state.", "In our tests on five chlorides and bromides, the gap in r²SCAN with a U was up to 1.5 eV too narrow. We have tested no fluoride, whose gap may be several eV too narrow.", "r²SCAN+U can choose the wrong magnetic order, or give one to a crystal that really has none."], "caution": "Some of these results are doubtful; see the notes after them.", "values": {"gap_slope_with_pressure_meV_per_GPa": -150, "gap_slope_with_log_volume_eV": 6.45, "least_direct_gap_slope_with_log_volume_eV": 3.28, "log_moment_slope_with_log_volume": 0.0, "hydrostatic_bulk_modulus_GPa": 42.9}, "structure": {"cell": {"a": 6.192, "c": 9.081}, "sites": [["In", "2a", 0, 0, 0], ["In", "4d", 0, 0.5, 0.25], ["Cr", "2b", 0, 0, 0.5], ["F", "4e", 0, 0, 0.2884], ["F", "8h", 0.2196, 0.3673, 0]], "relaxed_in": "r²SCAN+U (U = 1 eV on Cr)", "starting_structure": "a calculated one from the Alexandria database"}, "ground_state": {"method": "r²SCAN+U", "program": "dft", "energy_above_hull_meV_per_atom": 78, "band_gap_eV": 1.99, "magnetic_order": "antiferromagnetic", "kind_of_order_is_decided_in_this_method": false}, "notes_on_the_results": {"notes": ["With 2% less and more volume (steps of 0.02 in ln V), and the shape and atoms relaxed, in the same magnetic order, the pressure changes by +0.90 and −0.81 GPa, which is a bulk modulus of 42.9 GPa. Each 1% of volume changes a by 0.44% and c by 0.12%.", "The r²SCAN+U gap changes by −130 meV when squeezed and by +128 meV when stretched, so dE/d ln V is 6.45 eV and dE/dP is −150.4 meV per GPa.", "The least direct gap changes by −69 meV when squeezed and by +62 meV when stretched, so its dE/d ln V is 3.28 eV and its dE/dP is −76.5 meV per GPa.", "The integral of the spin density's size, which is 0.31 μB per atom, changes by 0.00% when squeezed and by +0.01% when stretched, so d ln m/d ln V is 0.00.", "A small strain leads to a lower energy, so the structure may be unstable, and these results are for it with its symmetry kept.", "The remaining notes are on the crystal's structure and ground state.", "Another structure of this formula, one from Alexandria in space group R-3, lies 57 meV per atom below the crystal.", "The magnetic order is undecided, since the lowest states are too close to rank with confidence."]}, "run_times": {"this_property": ["r²SCAN+U relaxation in a fixed cell, 5 runs (20 atoms, 108 k-points, spin-polarised): from 16 s (1 step) to 42 s (2 steps) on 16 vCPUs, summing to 2.2 min.", "r²SCAN+U single point with band energies, 3 runs (20 atoms, 108 k-points, bands at 17 k-points, spin-polarised): 13 to 14 s each on 16 vCPUs (AMD EPYC), summing to 40 s.", "Together these used 46 vCPU-minutes."]}}